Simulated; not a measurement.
{"formula": "Er5(BO3)2F9", "space_group": "C2/c", "property": "Bader charges", "method": {"name": "r²SCAN, with Bader's analysis of the density", "program": "our DFT code", "known_error": "In our tests on ten compounds of lanthanides with 4f in the core, our DFT code's charge on the lanthanide was 0.03 to 0.08 e higher than VASP's, and no other element's differed by more."}, "notes": ["A Bader charge is not an oxidation state: in a salt it's usually smaller, and in an alloy it also counts how the atoms share the space.", "Our own script averages the atoms' charges, and gives any maximum of the density on a bond between two like atoms of a non-metal or metalloid to those atoms.", "The remaining notes are on the crystal's structure and ground state.", "Er is calculated as trivalent, with its 4f electrons held in the core, so their moment and levels are left out. Its PAW file is pslibrary's, regenerated with an added f projector that was set by agreement with VASP.", "The gap in r²SCAN is usually too narrow, but the 4f levels that are left out, above all Pr's and Tb's, can really lie inside a wide gap, and make the real one narrower still."], "values": {"mean_charges_e": {"Er": 2.35, "B": 2.42, "O": -1.55, "F": -0.81}, "mean_basin_volumes_Å3": {"Er": 11.8, "B": 1.3, "O": 12.0, "F": 12.1}}, "structure": {"cell": {"a": 20.184, "b": 5.994, "c": 8.162, "beta": 100.21}, "sites": [["Er", "4e", 0, 0.1097, 0.25], ["Er", "8f", 0.1098, 0.389, 0.906], ["Er", "8f", 0.1939, 0.1217, 0.3194], ["B", "8f", 0.1114, 0.0964, 0.5626], ["O", "8f", 0.0909, 0.2404, 0.4342], ["O", "8f", 0.0927, 0.1036, 0.7166], ["O", "8f", 0.1594, 0.0603, 0.0391], ["F", "4e", 0, 0.4864, 0.25], ["F", "8f", 0.0314, 0.182, 0.9859], ["F", "8f", 0.1321, 0.4267, 0.1852], ["F", "8f", 0.2108, 0.4251, 0.4812], ["F", "8f", 0.2251, 0.2213, 0.7869]], "relaxed_in": "r²SCAN", "starting_structure": "a calculated one from the Materials Project"}, "ground_state": {"method": "r²SCAN", "program": "our DFT code", "energy_above_hull_meV_per_atom": 15, "magnetic_order_without_4f_moments": "none"}, "run_times": {"this_property": ["Our DFT code, r²SCAN single point with Bader charges (44 atoms, 100 k-points): 41 s on 16 vCPUs (AMD EPYC)."]}}